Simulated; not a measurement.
{"material": "amorphous SiO₂/largely crystalline HfO₂ with an oxide layer of 75% Be and 25% Ga", "family": "dipole layers between amorphous silica and largely crystalline hafnia", "design": {"dopant": "Ga", "codopant": "Be", "share": 75}, "added_cations_1e14_per_cm2": {"Be": 5.44, "Ga": 1.81}, "method": "Learned potentials made this structure. NEP89 quenched the two films, and PET-MAD relaxed them, and then, with every mass set to 25 u, melted the middle of the stack at 5000 K, held it at 3200 K for 4.5 ps, cooled it to 1400 K in 9 ps and then to 100 K, and relaxed it. r²SCAN at 500 eV (PAW, Γ point, dipole correction) then relaxed it for up to 12 steps, towards 0.12 eV/Å. Atoms tagged 0 stayed where the potentials put them, and those tagged 2 moved as one body. The undoped stacks' and crystalline oxides' values were calculated beforehand in the DFT code, with the same PAW files. A threshold shift is the vacuum step of a blank, which is the same stack with a layer of HfO₂, less this stack's.", "check_against_measurements": "This method missed its check: for six elements, differences between mean shifts were 0.32 V off, where 0.25 was allowed and predicting no change gives 0.44. That supports a large change's direction, and not its size. The other quantities are unchecked. No measured shift was compared for Be. No measured shift was compared for Ga.", "limits": "There is no silicon channel, gate metal or fixed charge, and the layer was put at the interface by hand. The potentials have no explicit long-range electrostatics. PET-MAD's energies favour large dipoles more than r²SCAN's do, so it probably exaggerates differences between layers. The slab's free faces can set its gap. The melt's height is fixed by an assumed volume for each oxide, which the added thickness mostly repeats.", "note": "This is one small glass. Its step scatters from glass to glass by 0.6 to 1.2 V, depending on the layer, so only the mean of many is a prediction. A state's shares are as the DFT code divides it among the atoms, and another division would give other shares.", "zero_of_the_shifts": "The blank only adds HfO₂ to HfO₂, which should shift nothing, yet its vacuum step lies 0.26 ± 0.05 V from that of the stack with no layer, for an unknown cause. So the zero of these shifts is unsure by about that much, and those from the blank were mostly more negative than the measured ones.", "threshold_shift_of_all_cells_V": {"mean": 0.144, "standard_error": 0.078, "cells": 127, "mean_from_the_stack_with_no_layer": 0.412}, "r2SCAN": {"vacuum_step_hafnia_less_silica_eV": -1.558, "slab_gap_eV": 4.313, "highest_filled_state_shares": {"Si": 0.01, "O": 0.95, "Hf": 0.03, "Ga": 0.01, "Be": 0.01}, "lowest_empty_state_shares": {"Si": 0.0, "O": 0.4, "Hf": 0.6, "Ga": 0.0, "Be": 0.0}, "threshold_shift_V": 0.153, "largest_force_left_eV_per_angstrom": 0.156, "dopants": {"Be": {"effective_coordination_number": 3.22, "oxygen_bond_angstrom": 1.586, "share_of_its_oxygens_on_Si": 0.5, "share_of_its_oxygens_on_Hf": 0.44}, "Ga": {"effective_coordination_number": 3.76, "oxygen_bond_angstrom": 1.876, "share_of_its_oxygens_on_Si": 0.38, "share_of_its_oxygens_on_Hf": 0.5}}, "Si_O_Si_bridges": 43, "oxygens_on_one_Si": 10, "O_O_bonds": 0}, "structure_from_the_learned_potentials": {"cell_angstrom": [10.5, 10.5, 27.0], "elements": "Si O Si O O Si Si O Si O O O O Si O Si O O O O Si O Si O O Si Si Si O O O O Si O O Si O O O Si O O O Si O Si O O O O O O O Si Si O O O O O O O Si Si Si O Si O O Si O O O Hf O O O Hf Hf O Hf O O O O O O O O O O Hf O O O Hf O O O Hf O O O O O Hf O O O Hf O Hf O Hf Hf O Hf O O O O O Hf Hf O Hf Hf O O O Hf O Hf Hf O O Hf O O O Hf O Hf Hf O O O Ga O O Be Be O O Be Be Be O Be Ga O", "tags": "00001100011011111111101000011110101011010100110101001100111000000000110012211121221212212221111111212211222122122122121112221111221221122122211111111111111111111", "positions_angstrom": [[4.75, 7.036, 8.446], [2.42, 5.132, 5.7], [0.911, 1.338, 5.965], [9.968, 1.146, 5.196], [9.768, 9.588, 11.756], [7.149, 5.504, 9.122], [4.015, 5.354, 6.077], [6.361, 6.863, 8.656], [9.177, 10.267, 5.629], [10.046, 7.136, 9.038], [2.81, 4.832, 10.279], [8.077, 5.046, 7.798], [1.39, 5.46, 13.166], [4.707, 1.569, 11.114], [7.877, 0.869, 12.171], [1.057, 6.923, 12.608], [5.74, 2.712, 11.746], [1.067, 9.124, 9.613], [4.625, 1.416, 9.484], [4.32, 7.136, 10.003], [1.605, 4.069, 9.421], [4.184, 5.686, 7.686], [2.906, 6.458, 10.338], [8.884, 2.545, 7.91], [4.571, 6.675, 5.289], [6.017, 2.934, 6.052], [1.333, 4.062, 6.293], [7.498, 7.825, 13.075], [0.79, 8.073, 13.677], [2.18, 3.733, 14.824], [2.331, 7.21, 11.612], [9.097, 10.41, 7.269], [0.959, 4.082, 13.847], [2.568, 8.235, 5.308], [3.341, 1.972, 11.847], [8.727, 3.839, 6.937], [1.3, 0.5, 11.46], [6.925, 0.458, 9.659], [7.56, 3.459, 5.848], [9.82, 6.072, 10.218], [10.188, 4.301, 6.3], [7.889, 6.289, 12.889], [1.618, 2.688, 5.459], [0.97, 7.788, 8.661], [8.262, 5.765, 10.272], [0.247, 10.139, 10.583], [4.386, 8.223, 7.385], [0.938, 2.855, 12.715], [6.209, 0.022, 7.304], [9.834, 0.658, 9.675], [0.701, 8.116, 7.127], [10.209, 9.089, 5.108], [1.54, 2.613, 10.082], [1.75, 2.033, 11.57], [6.171, 10.5, 5.674], [0.667, 1.459, 7.564], [6.105, 4.554, 9.906], [6.437, 0.792, 14.539], [2.147, 6.787, 8.922], [5.818, 1.536, 5.213], [7.659, 10.104, 5.098], [1.819, 3.884, 7.815], [4.148, 8.184, 5.763], [5.887, 1.155, 8.414], [1.2, 8.951, 5.822], [4.926, 4.071, 5.66], [9.696, 1.158, 8.155], [5.078, 9.391, 5.173], [0.196, 4.766, 9.801], [6.901, 10.365, 11.222], [1.77, 10.483, 5.834], [5.759, 2.565, 7.623], [4.31, 7.683, 17.441], [4.407, 2.438, 21.477], [0.406, 9.442, 19.889], [4.407, 4.322, 18.023], [3.942, 2.424, 16.369], [5.382, 9.374, 17.806], [7.072, 7.688, 20.374], [1.693, 9.439, 16.291], [4.409, 5.937, 21.476], [3.263, 0.689, 21.899], [1.14, 1.599, 15.97], [5.706, 7.687, 21.847], [9.284, 2.018, 15.752], [0.408, 5.94, 19.889], [5.657, 9.441, 19.89], [7.158, 8.83, 11.786], [0.454, 4.188, 21.844], [8.182, 2.438, 20.086], [8.185, 5.939, 20.084], [3.103, 4.35, 16.432], [6.862, 7.681, 18.077], [10.052, 0.209, 13.963], [4.702, 5.498, 15.765], [5.81, 5.819, 17.629], [8.649, 8.462, 14.085], [1.581, 0.674, 18.251], [8.513, 4.189, 21.897], [0.432, 5.882, 17.75], [5.654, 2.44, 19.89], [3.265, 7.69, 21.898], [4.287, 0.584, 18.085], [1.292, 7.75, 18.305], [0.403, 2.438, 19.886], [9.658, 2.438, 21.473], [3.262, 4.189, 21.901], [3.51, 7.374, 14.212], [5.704, 4.188, 21.846], [9.661, 9.438, 21.477], [6.783, 0.666, 18.238], [9.658, 5.938, 21.474], [0.456, 0.69, 21.846], [8.386, 3.984, 15.717], [1.822, 4.189, 20.373], [2.935, 9.44, 20.087], [2.906, 0.687, 16.603], [5.657, 5.938, 19.889], [9.614, 6.995, 16.871], [6.846, 4.227, 18.314], [1.932, 6.087, 16.388], [8.515, 0.691, 21.901], [4.409, 9.439, 21.476], [7.072, 0.689, 20.375], [5.554, 5.187, 12.681], [0.288, 9.51, 17.776], [8.007, 7.799, 16.049], [1.641, 4.035, 18.061], [2.932, 2.44, 20.088], [2.936, 5.938, 20.087], [5.477, 2.537, 17.818], [5.705, 0.69, 21.848], [1.821, 0.688, 20.372], [2.9, 7.834, 15.962], [9.658, 4.168, 17.386], [8.184, 9.439, 20.093], [1.823, 7.689, 20.372], [4.237, 9.833, 15.76], [8.514, 7.686, 21.9], [0.456, 7.69, 21.845], [7.071, 4.189, 20.372], [9.494, 0.84, 18.054], [7.964, 0.688, 16.604], [0.174, 2.395, 17.646], [10.039, 4.269, 14.595], [6.964, 2.578, 16.444], [9.169, 9.452, 16.556], [6.765, 2.048, 13.269], [5.367, 0.202, 11.712], [10.296, 6.72, 11.602], [5.657, 10.099, 15.088], [5.654, 4.296, 11.329], [6.668, 9.501, 16.206], [7.453, 3.672, 13.805], [10.447, 1.251, 15.006], [9.245, 0.26, 12.654], [7.099, 5.035, 13.074], [6.263, 7.752, 14.198], [10.14, 9.086, 13.652], [4.968, 6.338, 14.043], [7.343, 5.786, 16.109]]}, "structure_after_r2SCAN": {"cell_angstrom": [10.5, 10.5, 27.0], "elements": "Si O Si O O Si Si O Si O O O O Si O Si O O O O Si O Si O O Si Si Si O O O O Si O O Si O O O Si O O O Si O Si O O O O O O O Si Si O O O O O O O Si Si Si O Si O O Si O O O Hf O O O Hf Hf O Hf O O O O O O O O O O Hf O O O Hf O O O Hf O O O O O Hf O O O Hf O Hf O Hf Hf O Hf O O O O O Hf Hf O Hf Hf O O O Hf O Hf Hf O O Hf O O O Hf O Hf Hf O O O Ga O O Be Be O O Be Be Be O Be Ga O", "tags": "00001100011011111111101000011110101011010100110101001100111000000000110012211121221212212221111111212211222122122122121112221111221221122122211111111111111111111", "positions_angstrom": [[4.75, 7.036, 8.446], [2.42, 5.132, 5.7], [0.911, 1.338, 5.965], [9.968, 1.146, 5.196], [9.912, 9.469, 11.649], [7.13, 5.482, 9.085], [4.015, 5.354, 6.077], [6.361, 6.863, 8.656], [9.177, 10.267, 5.629], [10.068, 7.178, 9.153], [2.801, 4.837, 10.251], [8.077, 5.046, 7.798], [1.595, 5.358, 12.9], [4.748, 1.481, 11.077], [8.009, 0.841, 11.939], [1.057, 6.826, 12.523], [5.809, 2.619, 11.64], [1.182, 9.166, 9.495], [4.604, 1.335, 9.456], [4.29, 7.144, 9.992], [1.607, 4.054, 9.408], [4.184, 5.686, 7.686], [2.865, 6.458, 10.254], [8.884, 2.545, 7.91], [4.571, 6.675, 5.289], [6.017, 2.934, 6.052], [1.333, 4.062, 6.293], [7.502, 7.889, 12.746], [0.772, 7.937, 13.616], [2.384, 3.592, 14.496], [2.169, 7.283, 11.415], [9.097, 10.41, 7.269], [1.099, 4.04, 13.659], [2.568, 8.235, 5.308], [3.399, 1.892, 11.845], [8.727, 3.839, 6.937], [1.399, 0.434, 11.39], [6.999, 0.567, 9.545], [7.56, 3.459, 5.848], [9.791, 6.012, 10.226], [10.188, 4.301, 6.3], [7.696, 6.317, 12.779], [1.618, 2.688, 5.459], [0.97, 7.788, 8.661], [8.233, 5.713, 10.246], [0.346, 10.11, 10.493], [4.386, 8.223, 7.385], [0.912, 2.735, 12.628], [6.209, 0.022, 7.304], [9.877, 0.642, 9.67], [0.701, 8.116, 7.127], [10.209, 9.089, 5.108], [1.611, 2.587, 10.048], [1.817, 1.968, 11.51], [6.171, 10.5, 5.674], [0.667, 1.459, 7.564], [6.08, 4.489, 9.782], [6.735, 0.533, 14.233], [2.135, 6.746, 8.821], [5.818, 1.536, 5.213], [7.659, 10.104, 5.098], [1.819, 3.884, 7.815], [4.148, 8.184, 5.763], [5.887, 1.155, 8.414], [1.2, 8.951, 5.822], [4.926, 4.071, 5.66], [9.696, 1.158, 8.155], [5.078, 9.391, 5.173], [0.178, 4.726, 9.761], [6.992, 10.375, 11.033], [1.77, 10.483, 5.834], [5.759, 2.565, 7.623], [4.714, 7.495, 17.143], [4.859, 2.27, 20.971], [0.859, 9.273, 19.383], [4.822, 4.139, 17.557], [4.311, 2.28, 15.841], [5.763, 9.246, 17.333], [7.525, 7.519, 19.868], [2.039, 9.324, 15.827], [4.862, 5.768, 20.97], [3.716, 0.52, 21.393], [1.492, 1.407, 15.487], [6.158, 7.518, 21.341], [9.638, 2.006, 15.413], [0.861, 5.772, 19.382], [6.11, 9.272, 19.384], [7.336, 8.814, 11.378], [0.906, 4.019, 21.338], [8.635, 2.269, 19.579], [8.638, 5.77, 19.578], [3.478, 4.204, 15.985], [7.29, 7.52, 17.651], [10.07, 0.126, 13.776], [4.975, 5.502, 15.349], [6.133, 5.717, 17.182], [8.686, 8.428, 13.743], [2.007, 0.534, 17.761], [8.966, 4.02, 21.39], [0.821, 5.667, 17.308], [6.107, 2.271, 19.384], [3.718, 7.52, 21.392], [4.676, 0.48, 17.605], [1.819, 7.602, 17.765], [0.856, 2.268, 19.38], [10.111, 2.268, 20.967], [3.715, 4.02, 21.395], [3.53, 7.306, 13.894], [6.157, 4.019, 21.34], [10.114, 9.269, 20.971], [7.203, 0.457, 17.715], [10.11, 5.768, 20.968], [0.909, 0.521, 21.34], [8.601, 3.89, 15.59], [2.274, 4.02, 19.867], [3.388, 9.271, 19.58], [3.288, 0.536, 16.094], [6.11, 5.769, 19.383], [9.956, 6.846, 16.645], [7.316, 4.098, 17.726], [2.265, 5.877, 15.944], [8.968, 0.522, 21.395], [4.861, 9.27, 20.969], [7.524, 0.52, 19.869], [5.564, 5.065, 12.499], [0.672, 9.383, 17.302], [8.416, 7.63, 15.747], [2.072, 3.843, 17.602], [3.385, 2.271, 19.582], [3.388, 5.769, 19.581], [5.81, 2.333, 17.326], [6.158, 0.521, 21.342], [2.274, 0.519, 19.866], [3.192, 7.685, 15.749], [10.034, 4.007, 17.12], [8.636, 9.27, 19.587], [2.276, 7.52, 19.866], [4.586, 9.559, 15.426], [8.967, 7.517, 21.394], [0.908, 7.521, 21.339], [7.524, 4.02, 19.866], [9.908, 0.654, 17.572], [8.319, 0.488, 16.028], [0.56, 2.217, 17.19], [10.239, 4.375, 14.448], [7.258, 2.355, 15.963], [9.557, 9.284, 16.118], [6.929, 1.978, 13.133], [5.464, 0.111, 11.6], [10.192, 6.531, 11.684], [5.988, 9.588, 14.532], [5.672, 4.186, 11.197], [7.044, 9.231, 15.77], [7.615, 3.616, 13.594], [10.738, 1.23, 14.589], [9.297, 0.176, 12.465], [7.103, 4.955, 12.956], [6.117, 8.125, 13.635], [10.194, 8.999, 13.355], [5.052, 6.429, 13.633], [7.603, 5.73, 15.654]]}, "run_times": ["melt and quench of 2 cells with the learned potential PET-MAD, 64 runs (161 atoms): 1,880 to 5,848 s each on 4 vCPUs (AMD EPYC, Intel Xeon).", "r²SCAN relaxation, 127 runs (161 atoms): 128 to 845 s each on 16 vCPUs (AMD EPYC, Intel Xeon).", "HSE06 single point, 4 runs (161 atoms): 317 to 617 s each on 16 vCPUs (AMD EPYC)."]}